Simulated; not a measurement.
{"formula": "K4Si23", "space_group": "Pm-3n", "property": "relaxed structure and ground state", "method": {"name": "PBE+D3", "program": "dft", "in_general": "The crystal is relaxed with density functional theory in a plane-wave PAW code, using PBE+D3, with spin. That is PBE, a GGA functional, with the D3(BJ) correction for dispersion forces. DFT starts from a learned potential's guess (PET-MAD or PET-OMat) where that lies near the starting structure, and from the starting structure too where the guess goes far. A few collinear magnetic orders are tried wherever a moment survives, and the relaxation keeps the starting symmetry unless such an order lowers it. All this is at 0 K, for perfectly ordered crystals, without zero-point energy, spin–orbit coupling or a Hubbard U."}, "values": {"volume_Å3_per_atom": 19.84, "density_g_per_cm3": 2.49, "formation_energy_eV_per_atom": -0.058, "band_gap_eV": 0.0, "magnetic_order": "none"}, "structure": {"cell": {"a": 10.232}, "sites": [["K", "2a", 0, 0, 0], ["K", "6c", 0.25, 0, 0.5], ["Si", "6d", 0.25, 0.5, 0], ["Si", "16i", 0.1847, 0.1847, 0.1847], ["Si", "24k", 0, 0.1182, 0.3071]], "relaxed_in": "PBE+D3", "starting_structure": "a calculated one from the Materials Project", "before_relaxation": {"space_group": "Pm-3n", "cell": {"a": 10.285}, "sites": [["K", "2a", 0, 0, 0], ["K", "6c", 0.25, 0, 0.5], ["Si", "6d", 0.25, 0.5, 0], ["Si", "16i", 0.185, 0.185, 0.185], ["Si", "24k", 0, 0.1184, 0.3066]]}}, "notes_on_the_results": {"notes": ["Relaxed K₄Si₂₃: space group Pm-3n, 54 atoms in the primitive cell, 19.84 Å³ per atom, 2.49 g/cm³", "Neighbours: K1 has 20 Si (8 at 3.27 and 12 at 3.37 Å). K2 has 24 Si at 3.45 to 3.95 Å. Si1 has 4 Si at 2.39 Å and 4 K at 3.62 Å. Si2 has 4 Si (1 at 2.31 and 3 at 2.37 Å) and 4 K (1 at 3.27 and 3 at 3.80 Å) [12 more Si at 3.78 to 3.84 Å]. Si3 has 4 Si (2 at 2.37, 1 at 2.39 and 1 at 2.42 Å) and 4 K (1 at 3.37, 2 at 3.45 and 1 at 3.95 Å) [11 more Si at 3.81 to 3.95 Å].", "Formation energy: −0.058 eV per atom, from bcc K (space group Im-3m) and Si (space group Fd-3m).", "Magnetism: no moments survive from a start with parallel spins.", "Band gap (PBE+D3): none, so it is a metal. Its Fermi level lies about 0.7 eV above a gap of about 1.1 eV, with 8 electrons between them for every 54 atoms. The density of states at the Fermi level, averaged over about 0.1 eV, is 0.39 per eV per atom."]}, "run_times": {"this_calculation": ["The learned potential PET-MAD, first guess at the structure, which DFT may not use (54 atoms): 16 s on 4 vCPUs (Intel Xeon).", "PBE+D3 single point, 3 runs (54 atoms): from 8 s (32 k-points, spin-polarised, light settings) to 16 s (3×3×3 k-mesh, spin-polarised) on 16 vCPUs, summing to 35 s.", "PBE+D3 single point (54 atoms, 32 k-points, light settings): 26 s on 4 vCPUs (Intel Xeon).", "PBE+D3 relaxation (54 atoms, 54 k-points, 5 steps): 11 s on 16 vCPUs (AMD EPYC).", "PBE+D3 single point with band energies (54 atoms, 54 k-points, bands at 19 k-points): 14 s on 16 vCPUs (AMD EPYC).", "s-dftd3, D3 dispersion energies at several volumes (54 atoms): 1 s on 4 vCPUs (Intel Xeon).", "Together these used 19 vCPU-minutes."]}}